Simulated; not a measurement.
{"material": "amorphous SiO₂/largely crystalline HfO₂ with an oxide layer of 75% Sc and 25% Ta", "family": "dipole layers between amorphous silica and largely crystalline hafnia", "design": {"dopant": "Ta", "codopant": "Sc", "share": 75}, "added_cations_1e14_per_cm2": {"Sc": 5.44, "Ta": 1.81}, "method": "Learned potentials made this structure. NEP89 quenched the two films, and PET-MAD relaxed them, and then, with every mass set to 25 u, melted the middle of the stack at 5000 K, held it at 3200 K for 4.5 ps, cooled it to 1400 K in 9 ps and then to 100 K, and relaxed it. r²SCAN at 500 eV (PAW, Γ point, dipole correction) then relaxed it for up to 12 steps, towards 0.12 eV/Å. Atoms tagged 0 stayed where the potentials put them, and those tagged 2 moved as one body. The undoped stacks' and crystalline oxides' values were calculated beforehand in the DFT code, with the same PAW files. A threshold shift is the vacuum step of a blank, which is the same stack with a layer of HfO₂, less this stack's.", "check_against_measurements": "This method missed its check: for six elements, differences between mean shifts were 0.32 V off, where 0.25 was allowed and predicting no change gives 0.44. That supports a large change's direction, and not its size. The other quantities are unchecked. Measured with Sc alone, in other stacks: −0.05 V for a whole film of its oxide, with fixed charge taken out (Adachi et al., ECS Transactions 11(4), 157, 2007).", "limits": "There is no silicon channel, gate metal or fixed charge, and the layer was put at the interface by hand. The potentials have no explicit long-range electrostatics. PET-MAD's energies favour large dipoles more than r²SCAN's do, so it probably exaggerates differences between layers. The slab's free faces can set its gap. The melt's height is fixed by an assumed volume for each oxide, which the added thickness mostly repeats.", "note": "This is one small glass. Its step scatters from glass to glass by 0.6 to 1.2 V, depending on the layer, so only the mean of many is a prediction. A state's shares are as the DFT code divides it among the atoms, and another division would give other shares.", "zero_of_the_shifts": "The blank only adds HfO₂ to HfO₂, which should shift nothing, yet its vacuum step lies 0.26 ± 0.05 V from that of the stack with no layer, for an unknown cause. So the zero of these shifts is unsure by about that much, and those from the blank were mostly more negative than the measured ones. This layer's mean shift is negative from the blank and positive from the stack with no layer, so the calculation doesn't show which way it moves a threshold.", "threshold_shift_of_all_cells_V": {"mean": -0.131, "standard_error": 0.081, "cells": 126, "mean_from_the_stack_with_no_layer": 0.129}, "r2SCAN": {"vacuum_step_hafnia_less_silica_eV": -2.312, "slab_gap_eV": 3.884, "highest_filled_state_shares": {"O": 0.94, "Si": 0.02, "Hf": 0.02, "Sc": 0.02, "Ta": 0.0}, "lowest_empty_state_shares": {"O": 0.38, "Si": 0.0, "Hf": 0.61, "Sc": 0.0, "Ta": 0.0}, "threshold_shift_V": 1.396, "largest_force_left_eV_per_angstrom": 0.086, "dopants": {"Sc": {"effective_coordination_number": 5.33, "oxygen_bond_angstrom": 2.108, "share_of_its_oxygens_on_Si": 0.27, "share_of_its_oxygens_on_Hf": 0.62}, "Ta": {"effective_coordination_number": 5.07, "oxygen_bond_angstrom": 1.947, "share_of_its_oxygens_on_Si": 0.58, "share_of_its_oxygens_on_Hf": 0.17}}, "Si_O_Si_bridges": 42, "oxygens_on_one_Si": 12, "O_O_bonds": 0}, "structure_from_the_learned_potentials": {"cell_angstrom": [10.5, 10.5, 30.0], "elements": "O O O O O O O O O O Si O O Si O Si O Si Si Si O O Si O Si Si O O O O O O O O O Si Si Si Si O O O O Si Si Si Si O O O O O O Si O Si Si Si O Si Si O O O Si O O O O O O O O O Hf O O Hf O O O O Hf Hf O Hf Hf O O O O O O O Hf Hf Hf O O O Hf O O O O Hf O O O O O Hf Hf O O O O Hf O O O Hf Hf O O Hf Hf O O O Hf O Hf O O Hf Hf O Hf O Hf O O O O Sc O Ta O Sc O Sc Sc O O O O O O O O O Sc Sc Ta O", "tags": "1111110101100110011011001100011111101000000011001010110101000101010000002122121222221111211211111221122111122212122222112121221122222111112122111111111111111111111111", "positions_angstrom": [[2.135, 4.875, 11.068], [6.335, 7.484, 17.295], [8.924, 9.62, 10.875], [0.841, 0.191, 11.095], [10.088, 4.473, 10.974], [1.09, 2.336, 15.734], [4.453, 9.65, 7.212], [8.334, 0.366, 14.553], [8.537, 1.467, 6.764], [8.806, 6.925, 11.316], [3.384, 5.074, 12.077], [7.376, 3.233, 5.451], [0.946, 4.693, 7.453], [3.994, 2.191, 13.425], [5.813, 0.115, 11.033], [6.876, 3.673, 9.374], [5.668, 2.308, 6.976], [5.831, 9.208, 11.806], [1.263, 1.153, 12.37], [7.638, 4.477, 6.492], [7.533, 4.724, 10.426], [6.969, 2.122, 9.853], [7.037, 1.801, 6.236], [3.736, 7.984, 9.271], [2.548, 1.857, 16.188], [10.182, 10.198, 10.042], [4.227, 7.091, 6.865], [0.634, 2.072, 7.044], [2.06, 8.692, 7.346], [9.406, 1.545, 17.203], [3.924, 3.618, 12.609], [4.39, 5.935, 11.111], [7.203, 8.876, 12.595], [1.034, 2.667, 11.908], [2.552, 0.402, 16.877], [10.15, 5.696, 7.476], [8.655, 8.439, 11.96], [1.544, 3.213, 7.782], [5.978, 0.838, 9.623], [6.539, 0.26, 5.859], [0.088, 8.867, 9.178], [5.784, 6.479, 8.841], [7.687, 3.846, 7.99], [4.573, 2.698, 8.102], [4.062, 8.966, 14.247], [4.846, 7.036, 10.024], [0.469, 8.68, 7.596], [9.09, 5.178, 6.351], [2.99, 5.936, 13.388], [5.279, 3.87, 9.016], [4.505, 9.136, 12.715], [10.352, 9.984, 6.82], [2.854, 1.14, 12.834], [9.074, 9.344, 14.614], [9.738, 0.863, 8.951], [1.03, 3.751, 10.755], [5.798, 6.813, 7.234], [8.967, 5.525, 10.466], [4.536, 1.378, 9.058], [9.944, 0.983, 7.35], [3.575, 8.362, 7.682], [5.848, 8.039, 10.734], [6.461, 5.6, 6.405], [3.62, 2.38, 15.056], [6.073, 9.755, 7.075], [5.042, 7.37, 19.596], [9.519, 5.755, 8.97], [6.605, 8.215, 6.923], [3.15, 3.108, 7.441], [6.627, 10.364, 8.491], [1.504, 2.949, 9.37], [10.481, 7.232, 7.079], [4.677, 1.29, 22.732], [1.203, 5.241, 18.948], [1.175, 8.011, 24.122], [1.172, 9.265, 22.538], [6.544, 10.152, 16.996], [6.423, 5.426, 23.021], [8.348, 10.118, 18.82], [1.177, 6.539, 22.734], [6.423, 4.052, 24.492], [8.171, 9.267, 22.539], [9.924, 5.428, 23.021], [4.676, 2.759, 24.123], [2.955, 5.142, 20.886], [1.196, 3.806, 20.347], [9.906, 1.196, 19.179], [9.915, 5.187, 20.905], [8.174, 6.542, 22.731], [6.303, 2.182, 16.732], [4.485, 4.954, 18.691], [1.177, 4.013, 22.542], [9.72, 7.567, 17.417], [6.43, 10.134, 20.69], [4.842, 3.744, 17.002], [1.202, 9.031, 20.418], [2.741, 1.13, 18.942], [2.926, 1.612, 24.549], [2.924, 4.053, 24.5], [1.036, 2.358, 18.857], [8.372, 3.886, 20.409], [9.92, 1.613, 24.549], [2.926, 6.863, 24.549], [1.276, 6.629, 15.774], [4.528, 10.182, 18.716], [6.416, 6.128, 18.718], [3.911, 5.052, 15.903], [6.424, 9.303, 24.497], [8.175, 1.295, 22.723], [4.674, 6.542, 22.73], [2.912, 10.464, 20.816], [9.922, 0.177, 23.022], [4.51, 3.827, 20.42], [6.423, 6.86, 24.548], [9.924, 6.863, 24.547], [4.68, 9.266, 22.536], [4.671, 4.014, 22.54], [2.924, 0.177, 23.021], [2.862, 7.914, 20.672], [2.893, 2.617, 20.471], [1.173, 1.29, 22.738], [4.519, 9.081, 20.447], [4.676, 8.011, 24.121], [9.876, 10.415, 20.911], [2.925, 9.304, 24.49], [8.174, 2.761, 24.118], [6.428, 0.808, 18.63], [6.459, 4.828, 20.66], [8.174, 4.019, 22.536], [6.429, 1.61, 24.546], [8.173, 8.011, 24.122], [9.923, 4.054, 24.493], [6.427, 0.174, 23.021], [3.262, 7.569, 17.179], [5.152, 2.305, 19.226], [10.067, 6.496, 19.061], [8.328, 9.016, 20.489], [1.048, 10.386, 18.936], [1.174, 2.763, 24.126], [1.265, 7.77, 18.767], [2.925, 5.425, 23.026], [9.919, 9.304, 24.494], [10.037, 7.871, 20.628], [7.895, 7.33, 19.467], [7.884, 2.278, 19.147], [8.095, 3.31, 17.119], [2.531, 8.587, 14.602], [3.03, 6.576, 15.206], [5.502, 1.67, 13.548], [8.003, 8.58, 17.184], [4.711, 10.114, 15.19], [6.358, 0.813, 15.12], [1.075, 8.371, 16.708], [9.931, 2.633, 20.684], [9.641, 8.693, 13.229], [10.251, 9.777, 15.702], [6.597, 4.709, 17.227], [3.176, 2.67, 17.495], [0.266, 0.965, 13.615], [8.824, 3.006, 15.234], [8.696, 4.839, 18.637], [4.756, 7.642, 14.967], [2.93, 6.555, 19.094], [4.878, 8.782, 16.858], [9.913, 1.515, 15.305], [7.998, 8.39, 15.275]]}, "structure_after_r2SCAN": {"cell_angstrom": [10.5, 10.5, 30.0], "elements": "O O O O O O O O O O Si O O Si O Si O Si Si Si O O Si O Si Si O O O O O O O O O Si Si Si Si O O O O Si Si Si Si O O O O O O Si O Si Si Si O Si Si O O O Si O O O O O O O O O Hf O O Hf O O O O Hf Hf O Hf Hf O O O O O O O Hf Hf Hf O O O Hf O O O O Hf O O O O O Hf Hf O O O O Hf O O O Hf Hf O O Hf Hf O O O Hf O Hf O O Hf Hf O Hf O Hf O O O O Sc O Ta O Sc O Sc Sc O O O O O O O O O Sc Sc Ta O", "tags": "1111110101100110011011001100011111101000000011001010110101000101010000002122121222221111211211111221122111122212122222112121221122222111112122111111111111111111111111", "positions_angstrom": [[2.194, 4.8, 11.05], [6.416, 7.184, 17.203], [8.921, 9.641, 10.866], [0.888, 0.171, 11.027], [10.121, 4.482, 10.982], [1.172, 2.128, 15.724], [4.453, 9.65, 7.212], [8.424, 0.142, 14.541], [8.537, 1.467, 6.764], [8.776, 6.916, 11.269], [3.461, 4.974, 12.023], [7.376, 3.233, 5.451], [0.946, 4.693, 7.453], [4.07, 2.09, 13.362], [5.794, 0.104, 11.029], [6.876, 3.673, 9.374], [5.668, 2.308, 6.976], [5.838, 9.192, 11.786], [1.321, 1.105, 12.302], [7.638, 4.477, 6.492], [7.55, 4.699, 10.434], [6.966, 2.121, 9.859], [7.037, 1.801, 6.236], [3.736, 7.984, 9.271], [2.636, 1.65, 16.139], [10.185, 10.196, 10.024], [4.227, 7.091, 6.865], [0.634, 2.072, 7.044], [2.06, 8.692, 7.346], [9.478, 1.302, 17.133], [4.033, 3.523, 12.552], [4.431, 5.906, 11.097], [7.214, 8.874, 12.585], [1.036, 2.631, 11.914], [2.636, 0.182, 16.801], [10.15, 5.696, 7.476], [8.651, 8.423, 11.907], [1.544, 3.213, 7.782], [5.978, 0.838, 9.623], [6.539, 0.26, 5.859], [0.088, 8.867, 9.178], [5.784, 6.479, 8.841], [7.687, 3.846, 7.99], [4.573, 2.698, 8.102], [4.082, 8.819, 14.212], [4.85, 7.032, 10.016], [0.469, 8.68, 7.596], [9.09, 5.178, 6.351], [3.042, 5.792, 13.35], [5.279, 3.87, 9.016], [4.502, 9.062, 12.684], [10.352, 9.984, 6.82], [2.913, 1.082, 12.751], [9.181, 9.135, 14.564], [9.738, 0.863, 8.951], [1.04, 3.723, 10.759], [5.798, 6.813, 7.234], [8.976, 5.506, 10.458], [4.536, 1.378, 9.058], [9.944, 0.983, 7.35], [3.575, 8.362, 7.682], [5.87, 8.027, 10.717], [6.461, 5.6, 6.405], [3.688, 2.236, 15.01], [6.073, 9.755, 7.075], [5.153, 7.051, 19.529], [9.519, 5.755, 8.97], [6.605, 8.215, 6.923], [3.15, 3.108, 7.441], [6.627, 10.364, 8.491], [1.504, 2.949, 9.37], [10.481, 7.232, 7.079], [4.772, 0.926, 22.629], [1.294, 4.913, 18.853], [1.27, 7.647, 24.019], [1.267, 8.901, 22.436], [6.662, 9.854, 16.871], [6.519, 5.063, 22.919], [8.43, 9.811, 18.722], [1.272, 6.176, 22.631], [6.518, 3.688, 24.389], [8.266, 8.903, 22.436], [10.019, 5.064, 22.919], [4.772, 2.396, 24.021], [3.049, 4.818, 20.79], [1.289, 3.478, 20.246], [10.0, 0.884, 19.079], [10.004, 4.862, 20.806], [8.269, 6.179, 22.629], [6.382, 1.886, 16.681], [4.582, 4.636, 18.586], [1.273, 3.65, 22.439], [9.82, 7.31, 17.357], [6.53, 9.795, 20.624], [4.915, 3.495, 16.845], [1.297, 8.699, 20.31], [2.848, 0.818, 18.858], [3.021, 1.248, 24.446], [3.019, 3.689, 24.397], [1.138, 2.028, 18.769], [8.46, 3.568, 20.309], [10.015, 1.25, 24.446], [3.021, 6.5, 24.447], [1.362, 6.402, 15.738], [4.644, 9.855, 18.6], [6.503, 5.826, 18.612], [4.028, 4.851, 15.798], [6.519, 8.94, 24.394], [8.27, 0.931, 22.62], [4.77, 6.178, 22.627], [3.011, 10.136, 20.712], [10.017, -0.187, 22.92], [4.611, 3.506, 20.314], [6.518, 6.497, 24.446], [10.019, 6.499, 24.445], [4.776, 8.902, 22.434], [4.767, 3.651, 22.438], [3.019, -0.186, 22.919], [2.967, 7.6, 20.576], [2.983, 2.305, 20.373], [1.269, 0.926, 22.636], [4.627, 8.767, 20.344], [4.771, 7.647, 24.019], [9.97, 10.082, 20.809], [3.02, 8.94, 24.388], [8.27, 2.397, 24.015], [6.533, 0.52, 18.504], [6.555, 4.512, 20.577], [8.27, 3.655, 22.433], [6.524, 1.246, 24.444], [8.269, 7.648, 24.02], [10.018, 3.691, 24.39], [6.522, -0.189, 22.918], [3.384, 7.312, 17.128], [5.257, 1.942, 19.219], [10.161, 6.182, 18.967], [8.423, 8.698, 20.385], [1.14, 10.051, 18.818], [1.27, 2.399, 24.023], [1.37, 7.43, 18.686], [3.02, 5.061, 22.924], [10.014, 8.941, 24.391], [10.13, 7.548, 20.529], [7.995, 7.015, 19.356], [7.962, 1.966, 19.084], [8.184, 3.055, 17.034], [2.57, 8.419, 14.615], [3.117, 6.381, 15.16], [5.563, 1.527, 13.522], [8.093, 8.279, 17.096], [4.749, 9.945, 15.166], [6.436, 0.574, 15.039], [1.16, 8.141, 16.655], [10.022, 2.313, 20.577], [9.702, 8.589, 13.131], [10.364, 9.555, 15.639], [6.675, 4.422, 17.115], [3.3, 2.418, 17.456], [0.356, 0.816, 13.553], [8.91, 2.792, 15.164], [8.787, 4.521, 18.538], [4.812, 7.479, 14.864], [3.03, 6.235, 19.015], [4.979, 8.532, 16.783], [10.004, 1.312, 15.232], [8.154, 8.106, 15.187]]}, "run_times": ["melt and quench of 2 cells with the learned potential PET-MAD, 64 runs (166 atoms): 2,144 to 5,477 s each on 4 vCPUs (AMD EPYC, Intel Xeon).", "r²SCAN relaxation, 127 runs (166 atoms): 121 to 1,001 s each on 16 vCPUs (AMD EPYC, Intel Xeon).", "HSE06 single point, 4 runs (166 atoms): 422 to 528 s each on 16 vCPUs (AMD EPYC)."]}